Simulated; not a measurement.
{"material": "HfO2 with Sc on 12.5% of the cation sites and Ta on 12.5% of the cation sites, stress-free", "series": ["Fluorite oxides with 4 Sc on cation sites and 4 Ta on cation sites, in a cell of 32 formula units, stress-free: the host changes", "HfO2 with 4 X on cation sites and 4 Ta on cation sites, in a cell of 32 formula units, stress-free: the element X changes", "HfO2 with n Sc on cation sites and n Ta on cation sites, in a cell of 32 formula units, stress-free: the number n changes"], "method": "Plane-wave PAW DFT in our DFT code, with static nuclei, in a neutral periodic cell of 32 formula units, Hf24Sc4Ta4O64. Structures were searched with the learned potential PET-MAD, which also proposed the steps, and relaxed on r²SCAN+rVV10's forces at the k-point (¼, ¼, ¼). Values in r²SCAN, PBEsol and LDA are each relaxed again in that functional, on its own lattice, and HSE06's are single points on the r²SCAN+rVV10 structures. Energies, gaps and charges are taken on four k-points that include Γ, after a search for lower electronic states, which also tries spin in the main method, and in the others if the gap is narrow. A gap is between the last filled and the first empty level there, a defect's included. The smooth cutoff is centred at 570 eV, or 510 eV in HSE06. The cell's edges are free and its angles held, but for the monoclinic phase's own. The polar phase's long axis is a, its polar and spacer layers alternate along b, and its polar axis is c. Space groups are those of the pure oxides. Each phase was tested for a plateau by relaxing its atoms further, towards 0.001 eV/Å, and then its cell if they moved, and any fall of over 0.5 meV per formula unit was kept. The cations are in one fixed quasi-random arrangement. Coordinations are Hoppe's effective ones, with their weighted bond lengths. The search for the tetragonal phase leans against forms in which Hf and Zr lose their eighth bond, and of two searches for a sevenfold phase, one that keeps it whole is preferred to one that half collapses. Two cells' levels are lined up by the mean electrostatic potential at their O atoms. There is no vibrational, surface or interface energy.", "known_errors": ["The checks against measurements give mean differences, for r²SCAN+rVV10 unless another method is named. Our marks were set beforehand. A value's is in brackets, and changes between compositions or stresses have to be within 50% of their size, with 80% going the right way.", "The polar phase's lattice constants, against measured ones of HfO2 with Ce, Y or Zr and of ZrO2: 0.6% off on 16 values (mark 1%). This met our marks.", "The HSE06 gap, against a film of Hf0.5Zr0.5O2: 6% too high on 1 value (mark 10%). This met our marks.", "The tetragonal phase's energy over the monoclinic's at 0 K, against the heats of that change in hot HfO2 and ZrO2: 28% too high on 2 values (mark 30%); the change is 98% off. This missed our marks.", "Whether the dopants with which one lab found a high remanent polarisation (Y, La, Sr, Ba, Nd, Sm and Er) favour polar over monoclinic HfO2, at 6.25%, more than those with a low one (Al, Ga, In, Mg, Co and Ni): 42 of 42 pairs go the right way. This met our marks. The order within either group wasn't tested.", "Which way HfO2's phases move with more Y, Sr, Ba, Mg or Ce, against experiment: 5 of 6 go the right way. This met our marks. The wrong one is Mg's.", "Other dopants weren't checked, nor the effects of vacancies or strain.", "VASP's r²SCAN+rVV10 differs by 6% on 23 energies (of 36 meV per formula unit on average).", "In undoped crystals, on 33 energies (of 47 meV per formula unit on average), the differences from the RPA are 6% for r²SCAN+rVV10, 33% for r²SCAN, 13% for PBEsol, 35% for LDA and 50% for HSE06.", "A doped cell's stress-free phases are searched twice, the second time harder. So a lower form may remain.", "Another quasi-random arrangement of the dopants changed 84 energies between phases by 24% on average, and 28 meV per formula unit at most."], "doubts": ["Some of these results are doubtful; see the notes after them."], "energy_over_the_polar_phase_meV_per_formula_unit": {"monoclinic (P2₁/c)": {"r²SCAN+rVV10": -44.6, "r²SCAN": -61.1, "PBEsol": -61.2, "LDA": -50.7, "HSE06": -69.0, "methods_agree_on_the_sign": "yes"}, "antipolar orthorhombic (Pbca)": {"r²SCAN+rVV10": -18.9, "r²SCAN": -14.7, "PBEsol": -16.1, "LDA": -18.5, "HSE06": -12.0, "methods_agree_on_the_sign": "yes"}, "tetragonal (P4₂/nmc)": {"r²SCAN+rVV10": 67.4, "r²SCAN": 62.7, "PBEsol": 60.7, "LDA": 62.6, "HSE06": 57.6, "methods_agree_on_the_sign": "yes"}, "non-polar orthorhombic (Pbcn)": {"r²SCAN+rVV10": 36.7, "r²SCAN": -8.0, "PBEsol": 35.5, "LDA": 96.4, "HSE06": -33.9, "methods_agree_on_the_sign": "no"}}, "lowest_of_these": {"r²SCAN+rVV10": "monoclinic", "r²SCAN": "monoclinic", "PBEsol": "monoclinic", "LDA": "monoclinic", "HSE06": "monoclinic"}, "r²SCAN+rVV10_over_the_polar_phase_in_two_other_quasi_random_arrangements_searched_once_meV_per_formula_unit": [{"monoclinic": -51.5, "antipolar": -19.8, "tetragonal": 62.1, "Pbcn": 32.6}, {"monoclinic": -49.6, "antipolar": -18.3, "tetragonal": 59.5, "Pbcn": 26.8}], "changes": {"from": "HfO2, stress-free", "the monoclinic (P2₁/c) phase's energy over the polar phase's, in meV per formula unit": {"r²SCAN+rVV10": -0.4, "r²SCAN": 0.6, "PBEsol": -0.4, "LDA": -1.1, "HSE06": 0.3, "methods_agree_on_the_sign": "too close to tell"}, "the antipolar orthorhombic (Pbca) phase's energy over the polar phase's, in meV per formula unit": {"r²SCAN+rVV10": 0.9, "r²SCAN": 1.3, "PBEsol": 0.6, "LDA": 0.1, "HSE06": 1.4, "methods_agree_on_the_sign": "too close to tell"}, "the tetragonal (P4₂/nmc) phase's energy over the polar phase's, in meV per formula unit": {"r²SCAN+rVV10": -13.9, "r²SCAN": -20.0, "PBEsol": -14.6, "LDA": -5.7, "HSE06": -19.6, "methods_agree_on_the_sign": "yes"}, "the non-polar orthorhombic (Pbcn) phase's energy over the polar phase's, in meV per formula unit": {"r²SCAN+rVV10": -29.2, "r²SCAN": -28.4, "PBEsol": -27.1, "LDA": -26.6, "HSE06": -29.8, "methods_agree_on_the_sign": "yes"}, "the polar phase's gap, in eV": {"r²SCAN+rVV10": -0.88, "r²SCAN": -0.87, "PBEsol": -0.77, "LDA": -0.78, "HSE06": -0.91, "methods_agree_on_the_sign": "yes"}, "the polar phase's last filled and first empty levels, in eV": {"HSE06": [0.13, -0.78]}}, "phases": {"polar orthorhombic (Pca2₁)": {"search": "PET-MAD relaxed 51 starts, of which 51 kept this phase, and r²SCAN+rVV10 refined 2.", "r²SCAN+rVV10": {"a_b_c_A": [5.214, 4.993, 5.026], "volume_per_cation_site_A3": 32.71, "by_element": {"Sc": {"coordination": 6.6, "bond_A": 2.151, "bader_charge_e": 2.13}, "Hf": {"coordination": 6.8, "bond_A": 2.128, "bader_charge_e": 2.73}, "Ta": {"coordination": 6.6, "bond_A": 2.042, "bader_charge_e": 3.04}, "O": {"coordination": 3.4, "bond_A": 2.116, "bader_charge_e": -1.35}}, "mean_anion_shifts_from_fluorite_A": {"tetragonal_along_a": 0.354, "polar_along_c": 0.285, "antipolar_along_c": 0.288}, "rms_shift_from_the_pure_phase_A": 0.06}, "r²SCAN": {"a_b_c_A": [5.232, 5.005, 5.042]}, "PBEsol": {"a_b_c_A": [5.211, 4.993, 5.024]}, "LDA": {"a_b_c_A": [5.163, 4.952, 4.979]}, "gap_eV": {"r²SCAN+rVV10": 4.1, "r²SCAN": 4.11, "PBEsol": 3.61, "LDA": 3.59, "HSE06": 5.23}}, "monoclinic (P2₁/c)": {"search": "PET-MAD relaxed 51 starts, of which 51 kept this phase, and r²SCAN+rVV10 refined 2.", "r²SCAN+rVV10": {"a_b_c_A": [5.238, 5.067, 5.162], "angles_deg": [90.0, 90.0, 99.3], "volume_per_cation_site_A3": 33.8, "by_element": {"Sc": {"coordination": 6.4, "bond_A": 2.137, "bader_charge_e": 2.12}, "Hf": {"coordination": 6.7, "bond_A": 2.122, "bader_charge_e": 2.72}, "Ta": {"coordination": 6.6, "bond_A": 2.04, "bader_charge_e": 3.04}, "O": {"coordination": 3.4, "bond_A": 2.113, "bader_charge_e": -1.34}}}, "r²SCAN": {"a_b_c_A": [5.273, 5.09, 5.16], "angles_deg": [90.0, 90.0, 99.4]}, "PBEsol": {"a_b_c_A": [5.248, 5.074, 5.154], "angles_deg": [90.0, 90.0, 99.6]}, "LDA": {"a_b_c_A": [5.19, 5.024, 5.121], "angles_deg": [90.0, 90.0, 99.5]}, "gap_eV": {"r²SCAN+rVV10": 3.89, "r²SCAN": 3.88, "PBEsol": 3.37, "LDA": 3.37, "HSE06": 4.99}, "last_filled_and_first_empty_levels'_shifts_from_the_polar_phase_eV": {"HSE06": [0.03, -0.21]}}, "antipolar orthorhombic (Pbca)": {"search": "PET-MAD relaxed 51 starts, of which 51 kept this phase, and r²SCAN+rVV10 refined 2.", "r²SCAN+rVV10": {"a_b_c_A": [5.197, 4.967, 5.03], "volume_per_cation_site_A3": 32.46, "by_element": {"Sc": {"coordination": 6.7, "bond_A": 2.157, "bader_charge_e": 2.13}, "Hf": {"coordination": 6.8, "bond_A": 2.13, "bader_charge_e": 2.73}, "Ta": {"coordination": 6.7, "bond_A": 2.047, "bader_charge_e": 3.04}, "O": {"coordination": 3.4, "bond_A": 2.118, "bader_charge_e": -1.35}}}, "r²SCAN": {"a_b_c_A": [5.207, 4.982, 5.045]}, "PBEsol": {"a_b_c_A": [5.195, 4.966, 5.028]}, "LDA": {"a_b_c_A": [5.154, 4.924, 4.983]}, "gap_eV": {"r²SCAN+rVV10": 4.06, "r²SCAN": 4.06, "PBEsol": 3.57, "LDA": 3.57, "HSE06": 5.2}, "last_filled_and_first_empty_levels'_shifts_from_the_polar_phase_eV": {"HSE06": [-0.09, -0.13]}}, "tetragonal (P4₂/nmc)": {"search": "PET-MAD relaxed 51 starts, of which 50 kept this phase, and r²SCAN+rVV10 refined 2.", "r²SCAN+rVV10": {"a_b_c_A": [5.19, 5.044, 5.04], "volume_per_cation_site_A3": 32.98, "by_element": {"Sc": {"coordination": 6.1, "bond_A": 2.137, "bader_charge_e": 2.13}, "Hf": {"coordination": 6.6, "bond_A": 2.129, "bader_charge_e": 2.74}, "Ta": {"coordination": 5.7, "bond_A": 1.999, "bader_charge_e": 3.03}, "O": {"coordination": 3.2, "bond_A": 2.112, "bader_charge_e": -1.35}}, "rms_shift_from_the_pure_phase_A": 0.27, "share_of_Hf_and_Zr_with_eight_bonds_of_those_that_vacancies_allow": 0.54}, "r²SCAN": {"a_b_c_A": [5.218, 5.058, 5.053]}, "PBEsol": {"a_b_c_A": [5.184, 5.043, 5.04]}, "LDA": {"a_b_c_A": [5.119, 5.0, 5.0]}, "gap_eV": {"r²SCAN+rVV10": 4.28, "r²SCAN": 4.3, "PBEsol": 3.78, "LDA": 3.72, "HSE06": 5.44}, "last_filled_and_first_empty_levels'_shifts_from_the_polar_phase_eV": {"HSE06": [-0.07, 0.14]}}, "non-polar orthorhombic (Pbcn)": {"search": "PET-MAD relaxed 51 starts, of which 51 kept this phase, and r²SCAN+rVV10 refined 2.", "r²SCAN+rVV10": {"a_b_c_A": [5.706, 4.869, 5.188], "volume_per_cation_site_A3": 36.03, "by_element": {"Sc": {"coordination": 5.8, "bond_A": 2.104, "bader_charge_e": 2.14}, "Hf": {"coordination": 5.8, "bond_A": 2.077, "bader_charge_e": 2.74}, "Ta": {"coordination": 5.7, "bond_A": 1.983, "bader_charge_e": 3.05}, "O": {"coordination": 2.9, "bond_A": 2.066, "bader_charge_e": -1.35}}}, "r²SCAN": {"a_b_c_A": [5.73, 4.874, 5.205]}, "PBEsol": {"a_b_c_A": [5.708, 4.872, 5.185]}, "LDA": {"a_b_c_A": [5.645, 4.844, 5.135]}, "gap_eV": {"r²SCAN+rVV10": 4.65, "r²SCAN": 4.63, "PBEsol": 4.13, "LDA": 4.16, "HSE06": 5.78}, "last_filled_and_first_empty_levels'_shifts_from_the_polar_phase_eV": {"HSE06": [-0.35, 0.19]}}}, "r²SCAN+rVV10_structure_of_the_polar_phase": {"cell_A": [[10.427, 0.0, 0.0], [0.0, 9.986, 0.0], [0.0, 0.0, 10.052]], "fractional_positions": {"Sc": "0.0156 0.0065 0.0025; 0.4857 0.2425 0.2552; 0.5185 0.5032 0.5002; 0.7688 0.7478 0.0026", "Hf": "0.0179 0.0086 0.5002; 0.9858 0.2393 0.2502; 0.9869 0.2389 0.7528; 0.0135 0.5090 0.0008; 0.0153 0.5074 0.4999; 0.9818 0.7437 0.2492; 0.9802 0.7437 0.7532; 0.2349 0.0109 0.2465; 0.2326 0.0095 0.7516; 0.2658 0.2386 0.9992; 0.2711 0.2408 0.4978; 0.2324 0.5078 0.7520; 0.2655 0.7443 0.9984; 0.2654 0.7403 0.5002; 0.5170 0.0111 0.0018; 0.5159 0.0099 0.4954; 0.4839 0.2409 0.7487; 0.5165 0.5082 0.0002; 0.4843 0.7403 0.2508; 0.7341 0.0108 0.2477; 0.7354 0.0073 0.7544; 0.7660 0.2396 0.9992; 0.7652 0.2397 0.4978; 0.7652 0.7408 0.4973", "Ta": "0.2337 0.5089 0.2493; 0.4826 0.7393 0.7482; 0.7301 0.5103 0.2474; 0.7324 0.5102 0.7495", "O": "0.1327 0.1510 0.1269; 0.1194 0.1452 0.3748; 0.1337 0.1451 0.6242; 0.1216 0.1481 0.8735; 0.0677 0.4161 0.1885; 0.1866 0.4126 0.4237; 0.0659 0.4098 0.6802; 0.1841 0.4126 0.9332; 0.1383 0.6406 0.1280; 0.1159 0.6428 0.3736; 0.1333 0.6431 0.6250; 0.1146 0.6451 0.8769; 0.0692 0.9095 0.1848; 0.1864 0.9105 0.4331; 0.0674 0.9096 0.6804; 0.1873 0.9119 0.9308; 0.3799 0.1085 0.1243; 0.3692 0.1006 0.3754; 0.3834 0.1017 0.6254; 0.3701 0.1044 0.8740; 0.3130 0.3515 0.1845; 0.4364 0.3352 0.4386; 0.3170 0.3402 0.6820; 0.4345 0.3402 0.9317; 0.3812 0.6015 0.1261; 0.3587 0.6028 0.3705; 0.3901 0.6100 0.6275; 0.3668 0.6074 0.8734; 0.3192 0.8400 0.1770; 0.4355 0.8347 0.4323; 0.3185 0.8342 0.6875; 0.4386 0.8352 0.9233; 0.6342 0.1447 0.1230; 0.6212 0.1452 0.3755; 0.6329 0.1406 0.6262; 0.6168 0.1491 0.8751; 0.5732 0.4137 0.1807; 0.6897 0.4113 0.4203; 0.5737 0.4118 0.6871; 0.6877 0.4153 0.9252; 0.6353 0.6417 0.1261; 0.6199 0.6434 0.3724; 0.6363 0.6449 0.6310; 0.6097 0.6429 0.8681; 0.5653 0.9101 0.1819; 0.6837 0.9106 0.4323; 0.5622 0.8992 0.6826; 0.6826 0.9148 0.9313; 0.8812 0.1108 0.1259; 0.8693 0.1032 0.3752; 0.8839 0.1092 0.6251; 0.8648 0.1089 0.8729; 0.8161 0.3497 0.1852; 0.9367 0.3354 0.4360; 0.8133 0.3485 0.6860; 0.9369 0.3375 0.9365; 0.8801 0.6013 0.1275; 0.8635 0.5994 0.3720; 0.8775 0.6006 0.6251; 0.8620 0.5974 0.8703; 0.8173 0.8402 0.1869; 0.9362 0.8338 0.4346; 0.8154 0.8404 0.6779; 0.9341 0.8370 0.9283"}}, "notes_on_the_results": {"doubts": ["The cell that is listed as tetragonal is so only on average. It has distorted with the cell's own period, and only 54% of the Hf and Zr that could have eight bonds keep them. An undistorted tetragonal phase would lie higher."]}, "run_times": ["one phase's search with PET-MAD, and its r²SCAN+rVV10 relaxations in our DFT code, 20 runs (96 atoms): 124 to 967 s each on 8 vCPUs (AMD EPYC).", "tighter r²SCAN+rVV10 relaxations of the phases in our DFT code, 15 runs (96 atoms): 77 to 207 s each on 8 vCPUs (AMD EPYC, Intel Xeon).", "r²SCAN+rVV10 single points in our DFT code, with a search for lower electronic states and Bader charges (96 atoms): 851 s on 16 vCPUs (AMD EPYC).", "the phases, bands and saddle relaxed again in r²SCAN, in our DFT code, with steps from PET-MAD (96 atoms): 2,049 s on 8 vCPUs (AMD EPYC).", "tighter r²SCAN relaxations of the phases in our DFT code (96 atoms): 456 s on 8 vCPUs (AMD EPYC).", "r²SCAN single points in our DFT code, with a search for lower electronic states (96 atoms): 562 s on 16 vCPUs (AMD EPYC).", "the phases, bands and saddle relaxed again in PBEsol, in our DFT code, with steps from PET-MAD (96 atoms): 1,322 s on 8 vCPUs (AMD EPYC).", "tighter PBEsol relaxations of the phases in our DFT code (96 atoms): 382 s on 8 vCPUs (AMD EPYC).", "PBEsol single points in our DFT code, with a search for lower electronic states (96 atoms): 92 s on 16 vCPUs (AMD EPYC).", "the phases, bands and saddle relaxed again in LDA, in our DFT code, with steps from PET-MAD (96 atoms): 1,933 s on 8 vCPUs (AMD EPYC).", "tighter LDA relaxations of the phases in our DFT code (96 atoms): 314 s on 8 vCPUs (AMD EPYC).", "LDA single points in our DFT code, with a search for lower electronic states (96 atoms): 138 s on 16 vCPUs (AMD EPYC).", "HSE06 single points in our DFT code, with a search for lower electronic states (96 atoms): 96 s on one H200.", "r²SCAN+rVV10 single points in our DFT code, with a search for lower electronic states, 2 runs (96 atoms): 146 to 185 s each on 16 vCPUs (AMD EPYC).", "HSE06 single points in our DFT code, with a search for lower electronic states (96 atoms): 97 s on one H100."]}